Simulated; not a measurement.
{"formula": "Ru2MnGe", "space_group": "P4/mmm", "property": "orbital make-up of the electronic states", "method": {"name": "r²SCAN, with Löwdin's projections of the states", "program": "our DFT code", "known_error": "In our tests on 61 crystals, our DFT code and VASP agreed within 0.05 eV on a centre and 1 point on a share nine times in ten, but another choice of orbitals often changes a share by 10 to 60% of itself, and typically moves a centre by 0.1 eV, or by 0.3 for an early metal's d and 0.7 for a metal's p."}, "notes": ["Our DFT code projects the states on free atoms' orbitals, made orthogonal by Löwdin's method, and our own script averages over energy, so counts and shares are approximate.", "A shell's centre is the mean energy of the middle 80% of its filled states, over all its element's atoms, and its marks are the means around their 10% and 90% points. Its count includes its share of the bonds, so a formally empty shell has one too.", "Energies are from the Fermi level, and states are counted down to −12 eV, or −17 for Ge 4s and Ge 4p. A shell may have gaps between its marks, so its centre is a mean and needn't be a level. Weight in a distant band can pull a mark far out, and the centre too.", "Densities of states are of both spins, and are converged to about 5%, except beside narrow peaks and in dips. Those at the Fermi level are averaged over about 0.1 eV, so beside a steep edge they take in its tail.", "The rest of the states lies in shells that aren't named, such as most elements' outer s, or in no orbital, as between the atoms. Most metals' empty p shells aren't projected on, so their neighbours' counts and shares take in part of that weight.", "The remaining notes are on the crystal's structure and ground state.", "r²SCAN can give a metal moments that are too large, or that the real one lacks, and can choose the wrong order."], "caution": "The crystal's structure or ground state is in some doubt; see the notes after the results.", "structure": {"cell": {"a": 4.208, "c": 3.011}, "sites": [["Ru", "2e", 0, 0.5, 0.5], ["Mn", "1a", 0, 0, 0], ["Ge", "1c", 0.5, 0.5, 0]], "relaxed_in": "r²SCAN", "starting_structure": "a calculated one from the Open Quantum Materials Database"}, "values": {"filled_shells": {"Ru 4d": {"electrons_per_atom": 7.5, "centre_eV": -2.79, "lower_mark_eV": -5.4, "upper_mark_eV": -0.9}, "Mn 3d": {"electrons_per_atom": 5.5, "centre_eV": -2.96, "lower_mark_eV": -5.0, "upper_mark_eV": -1.1}, "Ge 4s": {"electrons_per_atom": 1.3, "centre_eV": -10.02, "lower_mark_eV": -11.4, "upper_mark_eV": -5.4}, "Ge 4p": {"electrons_per_atom": 2.8, "centre_eV": -4.67, "lower_mark_eV": -6.9, "upper_mark_eV": -1.9}}, "states_at_the_fermi_level_per_eV_per_atom": 0.38, "mean_states_per_eV_per_atom_in_ranges_from_the_fermi_level": {"−1.5 to 0 eV": 0.86, "−0.3 to 0 eV": 0.42, "0 to 0.3 eV": 0.37, "0 to 1.5 eV": 0.52}, "shares_at_the_fermi_level_percent": {"Ru 4d": 61, "Mn 3d": 26, "Ge 4p": 3, "Ge 4s": 2, "the rest": 8}, "states_at_the_fermi_level_per_eV_per_atom_of_its_element": {"Ru 4d": 0.47, "Mn 3d": 0.39, "Ge 4s": 0.027, "Ge 4p": 0.052}}, "ground_state": {"method": "r²SCAN", "program": "our DFT code", "energy_above_hull_meV_per_atom": 49, "magnetic_order": "ferromagnetic", "kind_of_order_is_decided_in_this_method": false}, "notes_on_the_results": {"notes": ["Within 1.5 eV of the Fermi level the density of states, per eV and atom and averaged over about 0.1 eV, is highest (1.47) at −1.35 eV. Within 1.5 eV of the Fermi level it is lowest (0.34) at +0.30 eV.", "The remaining notes are on the crystal's structure and ground state.", "The crystal lies 49 meV per atom above another structure of this formula, one from the Materials Project in space group Fm-3m.", "The magnetic order is undecided, since the lowest states are too close to rank with confidence."]}, "run_times": {"this_property": ["Our DFT code, r²SCAN single point with density of states (4 atoms, 972 k-points, 5,632-point k-mesh for the density of states, spin-polarised): 43 s on 4 vCPUs (AMD EPYC)."]}}